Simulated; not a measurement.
{"formula": "MgNbF6", "space_group": "C2/m", "property": "surface energy and band edges", "of": {"face": "(0 2 1)", "termination": "half a plane of F, with half a plane of Mg at 0.51 Å, F at 0.87 Å, half a plane of F at 0.99 Å and Nb at 1.71 Å beneath it as cut"}, "method": {"name": "r²SCAN on a slab, with HSE06 for the band edges that are marked so", "program": "dft", "known_error": "Magnets with a gap are untested, and on ten faces of other crystals ionisation energies were on average 0.8 eV too low in r²SCAN and 0.4 eV off in HSE06, and up to 1.7 and 1.1 too low."}, "notes": ["The slab was started in the crystal's magnetic order, and no other was tried at the face.", "The band edges are the crystal's own, and leave out the face's states in the gap.", "The moments are sizes, for each element's outermost atoms, however deep those lie. Each is within a sphere whose radius is about 0.4 of its atom's shortest bond, so a change in that bond at the face changes the value by that alone.", "The cut isn't flat, but goes round some atoms.", "The cut breaks 10.4 Mg–F (1.97 to 1.98 Å) bonds per nm², for the two new faces together.", "The slab's atoms weren't shaken in DFT, so any distortion that orders the orbitals at the face may have been missed. In our tests with a U on six faces whose ions have a choice of orbitals, shaking lowered two surface energies, by 12 and 23%.", "The slab is bare and stoichiometric. A learned potential (PET-OMat) chose its cut and starting positions, from which r²SCAN relaxed it, with its middle held. A reconstruction may have been missed.", "The remaining notes are on the crystal's structure and ground state.", "r²SCAN can choose the wrong magnetic order, or give one to a crystal that really has none."], "caution": "Some of these results are doubtful; see the notes after them.", "values": {"surface_energy_J_per_m2": 0.53, "ionisation_energy_eV": 5.47, "electron_affinity_eV": 4.7, "ionisation_energy_hse06_eV": 6.63, "electron_affinity_hse06_eV": 4.3, "gap_at_face_eV": 0.33, "filled_surface_states_above_valence_top_eV": 0.24, "empty_surface_states_below_conduction_bottom_eV": 0.2, "tensile_surface_stress_averaged_over_directions_N_per_m": 0.2, "outer_atoms_move_out_from_slab_middle_A": {"F": {"least": -0.74, "greatest": -0.35}}, "moment_within_spheres_of_topmost_atoms_μB": {"Nb": 0.42}, "their_moment_within_spheres_in_the_crystal_μB": {"Nb": 0.49}}, "structure": {"cell": {"a": 9.07, "b": 5.698, "c": 5.331, "beta": 122.88}, "sites": [["Mg", "2a", 0, 0, 0], ["Nb", "2d", 0, 0.5, 0.5], ["F", "4i", 0.252, 0, 0.1492], ["F", "8j", 0.0427, 0.2465, 0.2945]], "relaxed_in": "r²SCAN", "starting_structure": "a calculated one, made by putting other elements into a structure from the Materials Project or the Crystallography Open Database and relaxing it with the learned potential PET-OMat", "slab": {"atoms": 160, "thickness_A": 24.0, "surface_cell": {"a": 9.13, "b": 11.11, "gamma": 71.6}}}, "ground_state": {"method": "r²SCAN", "program": "dft", "energy_above_hull_meV_per_atom": 11, "magnetic_order": "ferromagnetic", "kind_of_order_is_decided_in_this_method": false}, "notes_on_the_results": {"notes": ["Relaxing forms new Mg–F bonds of 1.99 Å in place of severed ones.", "It moves Mg atoms by up to 2.2 Å, so the values are of a face that has rearranged, and may no longer end as it was cut.", "The remaining notes are on the crystal's structure and ground state.", "The crystal's relaxation began in space group Fm-3m with 8 atoms in the primitive cell, and didn't keep that symmetry.", "The magnetic order is undecided, since the lowest states are too close to rank with confidence.", "Without a U, the gap in r²SCAN of a compound with moments on an open d shell can be several times too narrow."]}, "run_times": {"this_property": ["The learned potential PET-OMat, first guess at the structure, which DFT may not use (32 atoms): 12 s on 4 vCPUs (AMD EPYC).", "The learned potential PET-OMat, screening and relaxations of candidate slabs, 4 runs: from 2.1 min (at most 96 atoms, 1 face) to 8.9 min (at most 200 atoms, 5 faces) on 16 vCPUs (AMD EPYC), summing to 21 min.", "r²SCAN relaxation in a fixed cell, 6 runs (spin-polarised, cell with vacuum): from 4.0 min (96 atoms, 8 k-points, 6 steps) to 8.9 min (160 atoms, 6 k-points, 8 steps) on 16 vCPUs (Intel Xeon), summing to 37 min.", "r²SCAN single point, 12 runs (spin-polarised): from 29 s (96 atoms, 3 k-points, cell with vacuum) to 5.2 min (160 atoms, 12 k-points, cell with vacuum) on 16 vCPUs, summing to 28 min.", "r²SCAN single point with band energies, 3 runs (160 atoms, spin-polarised, cell with vacuum): from 5.2 min (10 k-points, bands at 13 k-points) to 16 min (12 k-points, bands at 14 k-points) on 16 vCPUs (Intel Xeon), summing to 38 min.", "r²SCAN single point with band energies, 2 runs (8 atoms, bands at 1 k-point, spin-polarised): 5 s (60 k-points) and 21 s (180 k-points) on 4 vCPUs (Intel Xeon).", "HSE06 single point with band energies (8 atoms, 60 k-points, bands at 2 k-points, spin-polarised): 16 s on 16 vCPUs (Intel Xeon).", "HSE06 single point, 3 runs (96 atoms, spin-polarised, cell with vacuum): from 9.5 min (3 k-points) to 20 min (4 k-points) on 16 vCPUs (Intel Xeon), summing to 46 min.", "Together these used 45 vCPU-hours.", "These runs were for 3 cuts of its faces together."]}}